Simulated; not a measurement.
{"step": "Ru(CH3CH)* → Ru* + CH3CH*", "face": "Ru(10-15)", "about": "Part of a network of reactions for the thermal atomic layer deposition of Ru on itself. The slab was cut from the crystal at rev-vdW-DF2's lattice (a = 2.711, c = 4.276 Å), and is 7.2 Å thick, with its lowest 50% of atoms held. It has narrow (0001) terraces, between steps of both close-packed sorts. In rev-vdW-DF2's tests of this slab with Cl, CO and an adatom, a finer k-mesh than the energies' moved an energy of adsorption by up to 0.01 eV (0.6%), a wider cell (where the site was the same) by 0.01 eV (0.6%), and more held layers by 0.13 eV (7.0%), where the percentages are of those energies' mean size.", "method": "Plane-wave PAW DFT in our DFT code. rev-vdW-DF2 made the structures and vibrations, from starts that learned potentials proposed, and r²SCAN+rVV10, optB88-vdW and RPBE are single points on those structures. optB88-vdW is close kin to rev-vdW-DF2, so their agreement shows little, and RPBE has no dispersion, so it binds large fragments too weakly. A star marks what is adsorbed. Each fragment is alone in its cell on a clean face, where a film that grows is crowded and rough. Energies are electronic, with no zero-point energy unless they say so. The slab is Ru80, with its lowest 40 atoms held, in a cell of 1.35 nm² by 25 Å, with a dipole correction. Its k-mesh is 2×2 shifted for structures and 3×3 for energies, which are extrapolated from a Gaussian smearing of 0.2 eV. Each energy had a search for lower electronic states. rev-vdW-DF2's also tested for a magnet, and the other methods have spin only where it found one. Wavenumbers are with the slab held still, so by the reduced mass the stretch of a bond to one of its atoms is too low, by up to about half where that atom is much the lighter. Reactants and products are each at their lowest found, and apart, from runs that aren't among those timed here. Atoms count as bonded within 1.22 times the sum of their covalent radii plus 0.1 Å, and hollows of different stacking aren't told apart.", "search": "The learned potential PET-MAD began 18 scans and 40 guesses with the bonds half made, and refined the lowest, which it also tried at 24 other places. Another learned potential climbed from 32 copies of the lowest tops. DFT tried 4 of the lowest paths, and a lower one may exist. Moves between sites and conformers are taken to be faster than the step. One calculator jumped between all these structures, which is the likely cause of any warning on its trajectory's energy.", "known_errors": ["Against 15 barriers of small molecules on Ru, Rh, Ir and NiAl, derived from measurements (three are those of functionals that match molecular beams, one of them RPBE), the mean absolute error was 0.41 eV (46% of the mean size) in rev-vdW-DF2, 0.50 (55%) in r²SCAN+rVV10, 0.35 (39%) in optB88-vdW and 0.16 (18%) in RPBE. On average rev-vdW-DF2 put the 7 from the gas 0.56 eV (77%) too low, the 5 splittings on the surface 0.29 eV (31%) too low and the 3 recombinations 0.28 eV (22%) too high. In rev-vdW-DF2, 29 differences between them of over 0.2 eV (0.87 on average) were 58% off, and 86% had the right sign. So rev-vdW-DF2 missed our pass mark (0.2 eV and 25%, with differences under 50% off and 85% right in sign). RPBE met it. Trends between faces are barely tested. No measured case had a halogen, a precursor or a large ligand, or was on Mo or a silicide.", "In all 26 whole reactions that were checked against tabulated enthalpies (of metal halides, carbonyls and RuO₄), all four methods put the way from the gaseous precursor to the film too far uphill, by a mean 1.6 to 1.9 eV a molecule (47% to 57% of the mean size). Their spread doesn't show this error, and how it's shared among the steps is unknown.", "A random 162 steps were searched again on PET-MAD alone, about three times as hard and from another seed. In rev-vdW-DF2 its top was over 0.1 eV lower (about 14% of a typical barrier) in 24, and that much higher in 11. Only 10 of the lower ones were converged saddles that lead to the products, and those were at most 0.5 eV lower.", "As a test of the program alone, VASP made r²SCAN+rVV10 single points on the same structures for 1099 steps of smaller fragments without spin. Its barriers differed from our DFT code's by a mean 0.004 eV (0.6% of their mean size), and by at most 0.03."], "outcome": "The top is a saddle that was converged on DFT's forces, with a negative curvature along its mode. DFT relaxations from its two sides gave the structures before and after it. Those could stop at 0.05 eV/Å, so either may be a shelf and no true minimum.", "top_above_the_reactants_eV": {"r²SCAN+rVV10": 0.79, "optB88-vdW": 0.67, "RPBE": 0.78}, "reaction_energy_eV": {"rev-vdW-DF2": 0.14, "r²SCAN+rVV10": 0.17, "optB88-vdW": 0.05, "RPBE": 0.15, "range": "0.12 eV, 94% of their mean size (0.12 eV without RPBE)", "signs": "agree"}, "rates": {"about": "By transition-state theory, at kT/h over the highest in free energy of the top and the two sides, with no tunnelling, diffusion or count of equivalent paths. Where two fragments meet, a constant is per site, and is to be multiplied by both coverages. The adsorbate's atoms vibrate harmonically on a rigid slab, with imaginary modes and those under 50 cm⁻¹ raised to that, which understates the entropy of what is loosely bound.", "°C": [200, 300, 400], "forward": {"rev-vdW-DF2_zero_point_change_to_the_top_eV": -0.02, "rev-vdW-DF2_prefactor_over_the_top_at_300_°C_per_s": "6.3e+12", "log10_rate_constant_per_s": {"rev-vdW-DF2": [5.2, 6.6, 7.5], "r²SCAN+rVV10": [4.5, 6.0, 7.0], "optB88-vdW": [5.9, 7.1, 8.0], "RPBE": [4.7, 6.1, 7.1], "range": [1.4, 1.1, 1.0], "range_without_RPBE": [1.4, 1.1, 1.0]}}, "backward": {"rev-vdW-DF2_zero_point_change_to_the_top_eV": -0.03, "rev-vdW-DF2_prefactor_over_the_top_at_300_°C_per_s": "1.6e+12", "log10_rate_constant_per_s": {"rev-vdW-DF2": [6.2, 7.3, 8.0], "r²SCAN+rVV10": [5.8, 7.0, 7.7], "optB88-vdW": [5.9, 7.0, 7.8], "RPBE": [5.8, 6.9, 7.7], "range": [0.4, 0.4, 0.3], "range_without_RPBE": [0.4, 0.3, 0.3]}}}, "in_rev-vdW-DF2": {"apart": {"Ru(CH3CH)*": "Ru to 5 Ru; C to 2 Ru; H to 1 Ru", "Ru*": "Ru to 5 Ru", "CH3CH*": "C to 2 Ru"}, "along_the_path": {"before": {"eV_against_the_top_on_the_structures_mesh": -0.54, "parting_Ru1–C2_Å": 2.07, "bonded": "Ru to 5 Ru; C to 2 Ru"}, "top": {"eV_against_the_top_on_the_structures_mesh": 0.0, "parting_Ru1–C2_Å": 3.08, "bonded": "Ru to 5 Ru; C to 2 Ru"}, "after": {"eV_against_the_top_on_the_structures_mesh": -0.11, "parting_Ru1–C2_Å": 3.37, "bonded": "Ru to 5 Ru; C to 3 Ru; H to 1 Ru"}}, "at_the_top": {"bonds_to_the_slab_Å": {"Ru1–Ru(s)": [2.49, 2.49, 2.55, 2.65, 2.65], "C2–Ru(s)": [2.09, 2.09]}, "own_bonds_Å": {"C2–H3": 1.13, "C2–C4": 1.52, "C4–H5": 1.1, "C4–H6": 1.1, "C4–H7": 1.11}, "bader_charge_e": -0.39, "bader_charges_e": {"Ru1": -0.01, "C2": -0.39, "H3": -0.02, "C4": 0.04, "H5": 0.02, "H6": 0.02, "H7": -0.04}, "work_function_eV": {"clean": 4.87, "with_it": 4.58}, "d_band_centre_of_the_bonded_atoms_when_clean_eV": -1.45, "largest_move_of_a_slab_atom_Å": 0.11, "wavenumbers_cm-1": "93i 98 120 127 177 199 213 303 439 630 890 946 989 1225 1335 1374 1415 2590 2814 2921 2958", "structure_Å": "Ru1 0.00 0.00 0.56; C2 2.97 0.32 1.31; H3 4.10 0.45 1.35; C4 2.44 0.27 2.73; H5 2.68 1.19 3.29; H6 2.86 -0.59 3.29; H7 1.33 0.15 2.76; Ru(s) -0.15 1.42 -1.47; Ru(s) 0.15 -1.42 -1.48; Ru(s) -2.23 -0.24 -0.65; Ru(s) 2.04 1.55 -0.10; Ru(s) 2.33 -1.07 -0.11"}}, "run_times": ["a search for a fragment's poses with the learned potential PET-MAD (87 atoms): 399 s on 16 vCPUs (AMD EPYC).", "a search for a step's saddles with the learned potential PET-MAD (87 atoms): 1,577 s on 16 vCPUs (AMD EPYC).", "rev-vdW-DF2 search for a saddle and its ends in our DFT code, with the learned potential PET-MAD choosing the steps, 2 runs (87 atoms): 1,629 to 4,815 s each on 16 vCPUs (Intel Xeon).", "rev-vdW-DF2 relaxation of a slab in our DFT code (80 atoms): 45 s on 16 vCPUs (AMD EPYC).", "rev-vdW-DF2 single point on a slab in our DFT code, with a search for lower electronic states, 3 runs (80 to 87 atoms): 31 to 1,650 s each on 16 vCPUs (AMD EPYC, Intel Xeon).", "r²SCAN+rVV10 single point on a slab in our DFT code, with a search for lower electronic states, 2 runs (80 to 87 atoms): 170 to 412 s each on 16 vCPUs (AMD EPYC).", "optB88-vdW single point on a slab in our DFT code, with a search for lower electronic states, 2 runs (80 to 87 atoms): 45 to 232 s each on 16 vCPUs (AMD EPYC, Intel Xeon).", "RPBE single point on a slab in our DFT code, with a search for lower electronic states, 2 runs (80 to 87 atoms): 39 to 164 s each on 16 vCPUs (AMD EPYC, Intel Xeon).", "searches for saddles and their ends with a learned potential, and not DFT (87 atoms): 26 s on one shared H100.", "rev-vdW-DF2 force constants of an adsorbate by finite differences in our DFT code, 2 runs (87 atoms): 656 to 1,632 s each on 16 vCPUs (AMD EPYC, Intel Xeon)."]}